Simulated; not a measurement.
{"formula": "YIn5", "space_group": "Cmmm", "property": "electric field gradients and quadrupole couplings", "method": {"name": "r²SCAN", "program": "dft", "known_error": "In our tests on 74 crystals, 83 quadrupole couplings of various elements lay typically 10% from the measured ones, and within 25% four times in five, though small ones can be far off."}, "notes": ["The gradients are for atoms at rest. Vzz is the tensor's principal value of largest size. A coupling is the size of eQVzz/h, for the isotope's tabulated quadrupole moment Q (Stone, IAEA, INDC(NDS)-0833, 2021). A site's number counts its element's sites in the structure's order.", "Spin–orbit coupling is left out, which can move the gradients at and beside In. In our tests it moved some heavy elements' by next to nothing, and Bi's in Bi₂Se₃ by over half."], "caution": "Some of these results are doubtful; see the notes after them.", "values": {"sites": {"Y": {"Vzz_1e21_V_per_m2": 0.19, "asymmetry": 0.57}, "In1": {"Vzz_1e21_V_per_m2": 14.8, "asymmetry": 0.08, "Vzz_axis": "along b", "isotope": "115In", "quadrupole_coupling_size_MHz": 276, "highest_NQR_line_MHz": 45.9}, "In2": {"Vzz_1e21_V_per_m2": -4.23, "asymmetry": 0.56, "Vzz_axis": "along a", "isotope": "115In", "quadrupole_coupling_size_MHz": 78.9, "highest_NQR_line_MHz": 12.8}, "In3": {"Vzz_1e21_V_per_m2": 5.9, "asymmetry": 0.7, "Vzz_axis": "along a", "isotope": "115In", "quadrupole_coupling_size_MHz": 110, "highest_NQR_line_MHz": 17.6}}}, "structure": {"cell": {"a": 4.662, "b": 13.803, "c": 4.688}, "sites": [["Y", "2a", 0, 0, 0], ["In", "2c", 0.5, 0, 0.5], ["In", "4i", 0, 0.3307, 0], ["In", "4j", 0, 0.1698, 0.5]], "relaxed_in": "r²SCAN", "starting_structure": "a calculated one from the Alexandria database"}, "ground_state": {"method": "r²SCAN", "program": "dft", "energy_above_hull_meV_per_atom": 76, "magnetic_order": "none"}, "notes_on_the_results": {"notes": ["By Löwdin's projections, In1's p orbital along the axis of Vzz holds 0.50 electrons, and the two across it 0.73 each on average; In2's p orbital along the axis of Vzz holds 0.66 electrons, and the two across it 0.60 each on average; In3's p orbital along the axis of Vzz holds 0.58 electrons, and the two across it 0.67 each on average. These counts move charge from anions to cations, so they compare only between sites with like neighbours, and to about 0.03 electron. In our tests such counts followed large changes of a gradient, but not always those of about 10%.", "At Y, a coarser mesh of k-points may change the gradient by up to a quarter, or by 0.04 × 10²¹ V/m² where it is small."]}, "run_times": {"this_property": ["r²SCAN single point with electric field gradients, 2 runs (6 atoms): 10 s (1,344 k-points) and 11 s (2,700 k-points) on 16 vCPUs (AMD EPYC).", "r²SCAN single point (6 atoms, 576 k-points): 29 s on 4 vCPUs (Intel Xeon).", "Together these used 7.5 vCPU-minutes."]}}